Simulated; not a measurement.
{"formula": "MgZnO2", "space_group": "P3m1", "property": "electronic permittivity and Born charges", "method": {"name": "HSE06 perturbation theory, with the ions held, on the structure from r²SCAN", "program": "dft", "known_error": "In our tests of HSE06 on 19 crystals without moments, the electronic permittivity was typically 2% from the measured one, and at worst 35% too low."}, "notes": ["The indices and the reflectance, at normal incidence, hold well below the gap and above the vibrations, and the polarisability is by Clausius and Mossotti's relation. A single permittivity is a mean over directions, and the single index and the reflectance follow from the mean electronic permittivity. The principal indices are listed lowest first, and the birefringence is their spread.", "Tensors have x along a and y in the plane of a and b, and a Born tensor is that of the atom at its site's listed position, with a row for each direction of the field. An element's sites are numbered in the structure's order.", "The structure's stability wasn't tested in HSE06.", "The remaining notes are on the crystal's structure and ground state.", "The gap of an oxide of Zn, Cd, In or tetravalent Sn in r²SCAN is often half the real one."], "values": {"electronic_permittivity": 3.19, "refractive_index": 1.79, "principal_refractive_indices": [1.786, 1.787, 1.787], "birefringence": 0.001, "reflectance_below_the_gap": 0.08, "electronic_polarisability_Å3_per_formula_unit": 4.76, "electronic_permittivity_tensor": [[3.19, 0, 0], [0, 3.19, 0], [0, 0, 3.19]], "born_charges_e": [{"site": "Mg", "mean": 1.89, "tensor": [[1.81, 0, 0], [0, 1.81, 0], [0, 0, 2.04]]}, {"site": "Zn", "mean": 2.02, "tensor": [[2.07, 0, 0], [0, 2.07, 0], [0, 0, 1.92]]}, {"site": "O1", "mean": -2.04, "tensor": [[-2.14, 0, 0], [0, -2.14, 0], [0, 0, -1.83]]}, {"site": "O2", "mean": -1.87, "tensor": [[-1.74, 0, 0], [0, -1.74, 0], [0, 0, -2.12]]}]}, "structure": {"cell": {"a": 3.261, "c": 5.128}, "sites": [["Mg", "1a", 0, 0, 0], ["Zn", "1b", "1/3", "2/3", 0.4939], ["O", "1a", 0, 0, 0.6131], ["O", "1b", "1/3", "2/3", 0.1078]], "relaxed_in": "r²SCAN", "starting_structure": "a calculated one from the Materials Project"}, "ground_state": {"method": "r²SCAN", "program": "dft", "energy_above_hull_meV_per_atom": 53, "magnetic_order": "none"}, "run_times": {"this_property": ["HSE06 single point (4 atoms, 144 k-points): 10 s on 16 vCPUs (AMD EPYC).", "HSE06 DFPT permittivity and Born charges with their ground state (4 atoms, 144 k-points, 144-point k-mesh for the field's response in a reduced basis, 1,152-point k-mesh for the sum of the electric susceptibility, 48-point k-mesh for the exact exchange in that response): 2.0 min on 16 vCPUs (AMD EPYC).", "Together these used 35 vCPU-minutes."]}}